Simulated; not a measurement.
{"material": "amorphous Sb₁₈Ge₁₇Te₆₅", "nominal_atomic_percent": {"Ge": 17.0, "Sb": 18.0, "Te": 65.0}, "how_its_cells_were_made": "A learned potential (a NEP) cooled 6 melts of about 100 atoms (starting temperature 1200 K) at 0.7 to 6.3 K/ps, under 0.3 GPa, and another, PET-MAD, annealed them. VASP, in r²SCAN+rVV10 without spin, then relaxed each glass's atoms and volume at 0 K. The melts were cooled under a load, which was chosen to bring six trial glasses near their measured densities. So fast a quench leaves more disorder than a real glass has, and the composition may really crystallise or unmix.", "cell": "Number 3 of 6. One cell's values scatter about the glass's.", "atoms_in_the_cell": {"Ge": 17, "Sb": 18, "Te": 65}, "structure": {"method": "A learned potential's quench, last relaxed in r²SCAN+rVV10 by our DFT code.", "cubic_cell_side_angstrom": 15.004, "positions_angstrom": {"Ge": [[5.18, 3.4, 7.02], [5.4, 0.03, 9.29], [3.92, 13.48, 12.04], [11.5, 9.02, 9.74], [8.34, 0.67, 11.66], [3.67, 10.58, 9.42], [11.0, 5.69, 14.9], [12.54, 12.12, 5.75], [11.86, 1.9, 9.29], [12.64, 6.26, 3.75], [1.23, 5.77, 8.45], [6.54, 9.75, 4.93], [10.19, 9.51, 6.12], [12.15, 1.07, 13.12], [4.12, 2.99, 1.11], [1.23, 9.62, 0.58], [1.36, 12.94, 1.97]], "Sb": [[8.7, 13.86, 3.81], [9.73, 5.29, 10.9], [6.54, 5.81, 3.97], [8.2, 10.78, 1.13], [13.09, 9.13, 13.52], [4.11, 7.35, 6.84], [6.7, 8.46, 10.63], [4.13, 14.0, 14.72], [14.41, 3.33, 6.34], [14.97, 6.13, 0.79], [7.46, 4.59, 14.38], [11.91, 6.1, 7.33], [4.35, 3.14, 11.53], [14.91, 12.86, 12.87], [11.73, 12.9, 10.36], [10.1, 1.59, 1.01], [14.76, 13.67, 5.68], [1.38, 1.44, 3.15]], "Te": [[9.96, 2.77, 12.53], [10.73, 12.7, 2.21], [7.61, 13.04, 14.48], [3.3, 14.39, 3.19], [2.99, 12.95, 7.66], [9.67, 7.67, 8.17], [5.25, 1.75, 13.87], [2.97, 0.29, 10.32], [1.87, 5.73, 5.92], [1.61, 1.61, 5.93], [3.32, 11.15, 1.04], [12.95, 2.04, 0.45], [4.62, 7.95, 3.94], [0.15, 7.85, 9.58], [9.83, 14.97, 9.52], [1.66, 3.66, 0.02], [0.99, 8.06, 13.52], [12.99, 10.55, 7.8], [1.11, 8.0, 2.6], [13.03, 4.61, 13.47], [6.36, 11.71, 3.05], [2.2, 11.49, 11.91], [13.3, 8.13, 5.49], [14.32, 1.59, 11.83], [0.0, 3.58, 9.12], [11.84, 10.55, 3.73], [14.22, 4.33, 3.01], [14.32, 14.37, 10.15], [6.26, 8.84, 14.9], [1.73, 9.41, 7.86], [3.68, 5.74, 9.47], [7.22, 0.01, 1.47], [10.45, 13.51, 6.42], [12.33, 6.57, 11.38], [8.64, 8.3, 4.12], [6.37, 5.22, 11.8], [6.18, 12.96, 10.68], [6.1, 9.63, 8.05], [0.8, 11.29, 4.35], [7.29, 2.41, 3.82], [6.62, 5.73, 6.91], [3.34, 11.2, 5.52], [12.53, 1.21, 6.72], [3.94, 8.05, 11.15], [10.12, 3.87, 8.48], [8.53, 11.47, 7.29], [9.73, 4.31, 1.74], [6.91, 2.11, 9.79], [10.25, 1.33, 3.82], [5.73, 10.31, 12.65], [4.58, 3.56, 4.35], [14.1, 11.22, 0.38], [14.03, 14.8, 3.17], [1.46, 14.84, 14.52], [11.35, 13.55, 13.15], [10.74, 5.02, 5.04], [2.09, 4.64, 12.47], [13.73, 10.57, 11.19], [9.51, 10.65, 10.68], [8.86, 7.07, 14.05], [10.26, 10.39, 13.39], [12.11, 7.55, 1.45], [7.45, 1.84, 6.62], [5.27, 14.67, 6.74], [5.23, 5.46, 0.88]]}}, "density": {"method": "The volume that VASP's r²SCAN+rVV10 gave after the learned potential's quench.", "known_error": "It was about 4% under the measured density in 32 chalcogenide glasses and films.", "g_per_cm3": 5.76}, "thermal_conductivity": {"method": "Calculated by the harmonic theory of Allen and Feldman, in r²SCAN+rVV10 without spin, by our plane-wave PAW DFT code. That relaxed the cell's atoms again at its volume, to 0.003 eV/Å, and found its force constants by perturbation theory, at 300 eV and Γ. They were interpolated to 4×4×4 wavevectors, with the long-ranged forces of the Born charges. A mode's diffusivity sums its couplings to the others by the heat flux, and we gave that sum's delta function a Gaussian's standard deviation of 0.28 meV, which is four spacings of the lower half of the modes. The modes have Bose–Einstein statistics, and the structure is frozen at every temperature. Anharmonicity, the long free paths of sound waves, any electrons' heat and a film's interfaces are left out.", "known_error": "It usually reads low, and it failed its check on changes. For about 35 chalcogenide glasses and films at room temperature, it gave a median of about 0.75 of the measured value, and 0.6 to 1.15 for eight in ten. Most bulk selenides read about 0.7, as did Ge₂Sb₂Te₅, the best-measured film, while one laboratory's films and two Te-rich glasses mostly read high. It followed the changes among bulk Ge–Ga–Se glasses, but among like tellurides it did worse than assuming none. Other temperatures are unchecked, and many such glasses soften or crystallise below 600 K.", "at_300_k_w_per_m_k": 0.157, "along_x_y_and_z_at_300_k_w_per_m_k": [0.135, 0.18, 0.155], "by_temperature_w_per_m_k": {"100 K": 0.147, "150 K": 0.153, "200 K": 0.155, "250 K": 0.156, "300 K": 0.157, "400 K": 0.157, "500 K": 0.158, "600 K": 0.158}}, "dielectric_response": {"method": "Perturbation theory in r²SCAN+rVV10 by our DFT code, on one shifted k-point, with the ions' part from the harmonic modes at Γ. One soft mode can dominate that part in a cell.", "known_error": "These weren't checked against measurements, and defect levels in a quenched cell's gap can inflate them. In 99 chalcogenide cells the electronic constant was a median 6% above that of a method in VASP, and the static one 9%. In this cell, the program warned that the k-points may be too few for this response.", "electronic_dielectric_constant": 20.9, "static_dielectric_constant": 46.0, "mean_born_charges_e": {"Ge": 2.16, "Sb": 3.58, "Te": -1.56}}, "notes_on_the_results": {"remarks": ["3 of the 6 melts showed Bragg peaks at first, and ended amorphous only when cooled again, faster."]}, "run_times": ["r²SCAN+rVV10 relaxation, perturbation theory with a field and Allen–Feldman sums in our DFT code (100 atoms): 3,281 s on 16 vCPUs (AMD EPYC)."]}